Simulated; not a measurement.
{"subject": "a clean grain boundary", "material": "Rh (fcc)", "boundary": "Σ11 (113)[1-10] symmetric tilt boundary", "method": "Plane-wave PAW DFT in our DFT code, at 0 K, without vibrations or spin–orbit coupling. The cell is a periodic bicrystal of 24 atoms, with two equivalent boundaries about 14 Å apart. r²SCAN relaxed its atoms (to 0.01 eV/Å, from a shaken start in place of the program's test for saddles) and its third vector, with the other two held at r²SCAN's bulk lattice. The boundary's energy is the bicrystal's excess over the perfect crystal, on the same k-points in the plane. The work of separation is the energy to part one boundary into two faces in the same repeat, so it has no plastic work and no larger reconstruction. The faces are as the cut leaves them, and may keep part of the boundary. r²SCAN relaxed the faces on a coarser mesh, and their energy is on the bicrystal's. The values in PBEsol and RPBE are single points on r²SCAN's structures, scaled evenly to each method's own bulk volume. The bicrystal's mesh has 270 k-points, a Gaussian smearing of 0.15 eV is extrapolated to none, and the smooth cutoff's middle is 450 eV in r²SCAN, 450 eV in PBEsol and 450 eV in RPBE. The search for lower electronic states was on for these energies.", "search": "Potentials only proposed the structures. 3,020 trials, many with annealing, varied the grains' slide and the boundary's number of atoms, in repeats of up to 8 coincidence cells. Most ran on the learned potential NEP89, and the learned potential PET-MAD ranked the best. The first two searches, which were independent, ended on the same energy. No other form came close on the potential, and r²SCAN relaxed this one. The cut is the weakest that the potential found among 10 flat and wavy ones.", "lab_check": "This sort missed its lab check, of clean boundaries in metals. The median of three of our higher-energy boundaries stood for a polycrystal. The energies were measured hot, and ours are at 0 K. Works of separation are unchecked.", "our_tests": "These are of samples from all our crystals. Of 62 boundaries searched again, about three times as long and from other seeds, 4 fell by 3 to 5% in energy and no other by over 1%. In 30, grains 1.7 times as thick changed the energy by 1.3% on average (at most 6.5%), and the excess volume by 0.03 Å (10% of its mean). Relaxing 13 again, with no symmetry and the program's own tolerances and test for saddles, left 12 within 0.5%, while one grain of the other transformed. On six, VASP's r²SCAN was within 3% of our DFT code's in the work of separation, and in the energy within 4%, or 0.003 J/m² for a twin of 0.02.", "geometry": {"relation": "The upper grain is the lower one turned by 180° about the boundary's normal.", "disorientation_deg": 50.5, "lower_grain's_directions": {"x": "[1-10]", "y": "[33-2]"}, "r²SCAN_lattice_constants_A": [3.801, 3.801, 3.801], "in_series": ["symmetric tilt about [1-10], at 50.5° (the tilt angle, which is 0° on (001))", "symmetric tilt about [11-2], at 63.0° (the tilt angle, which is 0° on (1-10))", "the misorientation of the (113) twin, on other planes through [1-10], at 0.0° (the plane's inclination to (113))"]}, "boundary_energy_J_m2": {"r²SCAN": 0.516, "PBEsol": 0.57, "RPBE": 0.465}, "work_of_separation_J_m2": {"r²SCAN": 4.86, "PBEsol": 5.26, "RPBE": 3.9}, "agreement": "The methods agree on the sign of the boundary's energy, and span 20% of r²SCAN's value. The methods agree on the sign of the work of separation, and span 28% of r²SCAN's value.", "r²SCAN_form": {"about": "A bond joins atoms within 3.24 Å. An atom is disturbed if its nearest shells, of twelve or more atoms, lie, as a root mean square, over a tenth of the shortest bond from their places in either grain. A hole's radius is the distance from its middle to the nearest nucleus. Counts are for one boundary.", "excess_volume_A3_per_A2": 0.12, "repeat_in_coincidence_cells": 1, "repeat's_area_A2": 12.0, "the_boundary's_plane_is": "a mirror", "disturbed_atoms_per_nm2": 25.0, "net_bonds_missing_per_nm2": 8.3, "bonds_cut_in_separation_per_nm2": 50.1, "shortest_distances_A": {"bicrystal": {"Rh–Rh": 2.53}, "bulk": {"Rh–Rh": 2.69}}, "roomiest_hole's_radius_A": {"bicrystal": 2.05, "bulk": 1.9}}, "r²SCAN_sites": {"about": "The 2 most disturbed of the boundary's unlike sites, and then the bulk's.", "columns": ["element", "height_over_the_boundary_A", "in_each_repeat", "bonds", "shortest_bond_A", "mean_bond_A", "voronoi_volume_A3", "bader_charge_e"], "rows": [["Rh", 0.0, 1, 12, 2.69, 2.72, 14.5, -0.01], ["Rh", 1.27, 2, 11, 2.53, 2.67, 14.1, 0.01], ["Rh", "bulk", null, 12, 2.69, 2.69, 13.7, 0.0]]}, "r²SCAN_structure": {"about": "The relaxed bicrystal, in Cartesian Å. One boundary lies at z = 13.87, and the other at about 0.", "cell": [[2.687, 0.0, 0.0], [1.344, 4.457, 0.0], [0.0, 0.0, 27.75]], "atoms": ["Rh 1.34 3.24 0.00", "Rh 2.69 1.21 1.27", "Rh 2.69 3.65 2.33", "Rh 1.34 1.63 3.51", "Rh 1.34 4.05 4.65", "Rh 2.69 2.02 5.79", "Rh 1.34 0.00 6.94", "Rh 1.34 2.43 8.08", "Rh 2.69 0.41 9.23", "Rh 2.69 2.83 10.37", "Rh 1.34 0.81 11.55", "Rh 1.34 3.25 12.61", "Rh 2.69 1.22 13.87", "Rh 1.34 3.25 15.14", "Rh 1.34 0.81 16.20", "Rh 2.69 2.83 17.38", "Rh 2.69 0.41 18.52", "Rh 1.34 2.43 19.67", "Rh 1.34 0.00 20.81", "Rh 2.69 2.02 21.96", "Rh 1.34 4.05 23.10", "Rh 1.34 1.63 24.24", "Rh 2.69 3.65 25.42", "Rh 2.69 1.21 26.48"]}, "run_times": ["search for the boundary's low forms, on the learned potential NEP89 (in LAMMPS) and the learned potential PET-MAD, 2 runs: 474 to 590 s each on 16 vCPUs (AMD EPYC, Intel Xeon).", "r²SCAN relaxation of the bulk, in our DFT code (1 atoms): 15 s on 16 vCPUs (AMD EPYC).", "r²SCAN relaxation of one form of the boundary, with single points of it and of the perfect crystal, in our DFT code (24 atoms): 98 s on 8 vCPUs (AMD EPYC).", "search for the boundary's lowest vacancy and self-interstitial, on the search's potentials (168 atoms): 142 s on 16 vCPUs (AMD EPYC).", "r²SCAN relaxation of the boundary's supercell, in our DFT code, 2 runs (168 atoms): 46 to 121 s each on 16 vCPUs (AMD EPYC).", "search for the weakest cut, on the learned potential PET-MAD (24 atoms): 24 s on 16 vCPUs (Intel Xeon).", "r²SCAN relaxation and single point of the cleaved cell, in our DFT code (24 atoms): 251 s on 16 vCPUs (AMD EPYC).", "r²SCAN single points of the bicrystal and the perfect crystal, in our DFT code (24 atoms): 560 s on 8 vCPUs (AMD EPYC).", "PBEsol relaxation of the bulk, in our DFT code (1 atoms): 12 s on 16 vCPUs (AMD EPYC).", "PBEsol single points of the bicrystal and the perfect crystal, in our DFT code (12 atoms): 227 s on 8 vCPUs (AMD EPYC).", "PBEsol single point of the cleaved cell, in our DFT code (24 atoms): 79 s on 16 vCPUs (AMD EPYC).", "RPBE relaxation of the bulk, in our DFT code (1 atoms): 13 s on 16 vCPUs (AMD EPYC).", "RPBE single points of the bicrystal and the perfect crystal, in our DFT code (12 atoms): 201 s on 8 vCPUs (AMD EPYC).", "RPBE single point of the cleaved cell, in our DFT code (24 atoms): 85 s on 16 vCPUs (AMD EPYC)."]}